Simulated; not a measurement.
{"formula": "CaNi2Al2", "space_group": "P4/nmm", "property": "electric field gradients and quadrupole couplings", "method": {"name": "r²SCAN", "program": "our DFT code", "known_error": "In our tests on 74 crystals, 83 quadrupole couplings of various elements lay typically 10% from the measured ones, and within 25% four times in five, though small ones can be far off."}, "notes": ["The gradients are for atoms at rest. Vzz is the tensor's principal value of largest size. A coupling is the size of eQVzz/h, for the isotope's tabulated quadrupole moment Q (Stone, IAEA, INDC(NDS)-0833, 2021). A site's number counts its element's sites in the structure's order."], "caution": "Some of these results are doubtful; see the notes after them.", "structure": {"origin_choice": 2, "cell": {"a": 4.173, "c": 9.577}, "sites": [["Ca", "2c", 0.25, 0.25, 0.2406], ["Ni", "2a", 0.75, 0.25, 0], ["Ni", "2c", 0.25, 0.25, 0.6305], ["Al", "2b", 0.75, 0.25, 0.5], ["Al", "2c", 0.25, 0.25, 0.8825]], "relaxed_in": "r²SCAN", "starting_structure": "a calculated one from the Alexandria database"}, "values": {"sites": {"Ca": {"Vzz_1e21_V_per_m2": 0.6, "asymmetry": 0.0, "isotope": "43Ca", "quadrupole_coupling_size_MHz": 0.593, "highest_NQR_line_MHz": 0.127}, "Ni1": {"Vzz_1e21_V_per_m2": 1.65, "asymmetry": 0.0, "isotope": "61Ni", "quadrupole_coupling_size_MHz": 6.47, "highest_NQR_line_MHz": 3.23}, "Ni2": {"Vzz_1e21_V_per_m2": 1.25, "asymmetry": 0.0, "isotope": "61Ni", "quadrupole_coupling_size_MHz": 4.9, "highest_NQR_line_MHz": 2.45}, "Al1": {"Vzz_1e21_V_per_m2": 0.4, "asymmetry": 0.0, "Vzz_axis": "along c", "isotope": "27Al", "quadrupole_coupling_size_MHz": 1.44, "highest_NQR_line_MHz": 0.431}, "Al2": {"Vzz_1e21_V_per_m2": -0.38, "asymmetry": 0.0, "Vzz_axis": "along c (towards a neighbouring Ni)", "isotope": "27Al", "quadrupole_coupling_size_MHz": 1.34, "highest_NQR_line_MHz": 0.401}}}, "ground_state": {"method": "r²SCAN", "program": "our DFT code", "energy_above_hull_meV_per_atom": 128, "magnetic_order": "none"}, "notes_on_the_results": {"notes": ["By Löwdin's projections, Al1's p orbital along the axis of Vzz holds 0.82 electrons, and the two across it 0.76 each on average; Al2's p orbital along the axis of Vzz holds 0.85 electrons, and the two across it 0.83 each on average. These counts move charge from anions to cations, so they compare only between sites with like neighbours, and to about 0.03 electron. In our tests an imbalance of under 0.2 electron followed the gradient poorly.", "The gradient at Ni1 and Ni2 is less sure than the known error says. In our repeats of gradients over 0.3 × 10²¹ V/m² that passed our other checks, our DFT code's and VASP's sizes differed by over a quarter at 17 of 48 sites of Ni and 12 of 44 of Ir, against 4% of all others.", "At Ca, Ni1 and Ni2, a coarser mesh of k-points may change the gradient by up to a quarter, or by 0.04 × 10²¹ V/m² where it is small."]}, "run_times": {"this_property": ["Our DFT code, r²SCAN single point with electric field gradients (10 atoms, 2,352 k-points): 20 s on 16 vCPUs (AMD EPYC).", "Our DFT code, r²SCAN single point with electric field gradients (10 atoms, 1,152 k-points): 36 s on 4 vCPUs (Intel Xeon).", "Our DFT code, r²SCAN single point (10 atoms, 576 k-points): 30 s on 4 vCPUs (Intel Xeon).", "Together these used 9.7 vCPU-minutes."]}}